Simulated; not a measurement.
{"step": "Ti(N(CH3)2)2Cl2* + Al(CH3)2* → Ti(N(CH3)2)2Cl* + Al(CH3)2Cl*", "face": "Al₃Ti(110)", "about": "Part of a network of reactions for the thermal atomic layer deposition of Al3Ti on itself. The slab was cut from the crystal at rev-vdW-DF2's lattice (a = 3.833, c = 8.610 Å), and is 8.1 Å thick, with its lowest 57% of atoms held and Al outermost. In rev-vdW-DF2 it had the lowest surface energy of 23 endings of 9 low-index faces that aren't polar, each in its smallest cell, at chemical potentials midway between those of the film's equilibria with its two neighbouring solids. In rev-vdW-DF2's tests of this slab with Cl, CO and an adatom, a finer k-mesh than the energies' moved an energy of adsorption by up to 0.03 eV (1.9%), a wider cell (where the site was the same) by 0.007 eV (0.5%), and more held layers by 0.07 eV (4.5%), where the percentages are of those energies' mean size.", "method": "Plane-wave PAW DFT in our DFT code. rev-vdW-DF2 made the structures and vibrations, from starts that learned potentials proposed, and r²SCAN+rVV10, optB88-vdW and RPBE are single points on those structures. optB88-vdW is close kin to rev-vdW-DF2, so their agreement shows little, and RPBE has no dispersion, so it binds large fragments too weakly. A star marks what is adsorbed. Each fragment is alone in its cell on a clean face, where a film that grows is crowded and rough. Energies are electronic, with no zero-point energy unless they say so. The slab is Al88Ti24, with its lowest 64 atoms held, in a cell of 1.87 nm² by 25 Å, with a dipole correction. Its k-mesh is 2×2 shifted for structures and 2×2 shifted for energies, which are extrapolated from a Gaussian smearing of 0.2 eV. Each energy had a search for lower electronic states. rev-vdW-DF2's also tested for a magnet, and the other methods have spin only where it found one. Wavenumbers are with the slab held still, so by the reduced mass the stretch of a bond to one of its atoms is too low, by up to about half where that atom is much the lighter. Reactants and products are each at their lowest found, and apart, from runs that aren't among those timed here. For a metal complex that any cycle doses, a whole silane, H2, O2, O3 and N2O, that is only among the forms in which it lands from the gas. Atoms count as bonded within 1.22 times the sum of their covalent radii plus 0.1 Å, and hollows of different stacking aren't told apart.", "search": "The learned potential PET-MAD began 18 scans and 40 guesses with the bonds half made, and refined the lowest, which it also tried at 24 other places. Another learned potential climbed from 32 copies of the lowest tops. DFT tried 4 of the lowest paths, and a lower one may exist. Moves between sites and conformers are taken to be faster than the step. One calculator jumped between all these structures, which is the likely cause of any warning on its trajectory's energy.", "known_errors": ["Against 15 barriers of small molecules on Ru, Rh, Ir and NiAl, derived from measurements (three are those of functionals that match molecular beams, one of them RPBE), the mean absolute error was 0.41 eV (46% of the mean size) in rev-vdW-DF2, 0.50 (55%) in r²SCAN+rVV10, 0.35 (39%) in optB88-vdW and 0.16 (18%) in RPBE. On average rev-vdW-DF2 put the 7 from the gas 0.56 eV (77%) too low, the 5 splittings on the surface 0.29 eV (31%) too low and the 3 recombinations 0.28 eV (22%) too high. In rev-vdW-DF2, 29 differences between them of over 0.2 eV (0.87 on average) were 58% off, and 86% had the right sign. So rev-vdW-DF2 missed our pass mark (0.2 eV and 25%, with differences under 50% off and 85% right in sign). RPBE met it. Trends between faces are barely tested. No measured case had a halogen, a precursor or a large ligand, or was on Mo or a silicide.", "In all 26 whole reactions that were checked against tabulated enthalpies (of metal halides, carbonyls and RuO₄), all four methods put the way from the gaseous precursor to the film too far uphill, by a mean 1.6 to 1.9 eV a molecule (47% to 57% of the mean size). Their spread doesn't show this error, and how it's shared among the steps is unknown.", "A random 162 steps were searched again on PET-MAD alone, about three times as hard and from another seed. In rev-vdW-DF2 its top was over 0.1 eV lower (about 14% of a typical barrier) in 24, and that much higher in 11. Only 10 of the lower ones were converged saddles that lead to the products, and those were at most 0.5 eV lower.", "As a test of the program alone, VASP made r²SCAN+rVV10 single points on the same structures for 1099 steps of smaller fragments without spin. Its barriers differed from our DFT code's by a mean 0.004 eV (0.6% of their mean size), and by at most 0.03."], "outcome": "The top is a saddle that was converged on DFT's forces, with a negative curvature along its mode. DFT relaxations from its two sides gave the structures before and after it. Those could stop at 0.05 eV/Å, so either may be a shelf and no true minimum.", "top_above_the_reactants_eV": {"rev-vdW-DF2": 0.64, "r²SCAN+rVV10": 0.61, "optB88-vdW": 0.62, "RPBE": 0.7, "range": "0.09 eV, 14% of their mean size (0.03 eV without RPBE)"}, "reaction_energy_eV": {"rev-vdW-DF2": 0.21, "r²SCAN+rVV10": 0.26, "optB88-vdW": 0.21, "RPBE": 0.01, "range": "0.25 eV, 145% of their mean size (0.05 eV without RPBE)", "signs": "too near zero to tell"}, "rates": {"about": "By transition-state theory, at kT/h over the highest in free energy of the top and the two sides, with no tunnelling, diffusion or count of equivalent paths. Where two fragments meet, a constant is per site, and is to be multiplied by both coverages. The adsorbate's atoms vibrate harmonically on a rigid slab, with imaginary modes and those under 50 cm⁻¹ raised to that, which understates the entropy of what is loosely bound.", "°C": [200, 300, 400], "forward": {"rev-vdW-DF2_zero_point_change_to_the_top_eV": -0.02, "rev-vdW-DF2_prefactor_over_the_top_at_300_°C_per_s": "1.8e+12", "log10_rate_constant_per_s": {"rev-vdW-DF2": [5.6, 6.8, 7.6], "r²SCAN+rVV10": [5.9, 7.1, 7.8], "optB88-vdW": [5.8, 6.9, 7.7], "RPBE": [4.9, 6.2, 7.1], "range": [1.0, 0.9, 0.7], "range_without_RPBE": [0.3, 0.3, 0.2]}}, "backward": {"rev-vdW-DF2_zero_point_change_to_the_top_eV": 0.04, "rev-vdW-DF2_prefactor_over_the_top_at_300_°C_per_s": "7.6e+10", "log10_rate_constant_per_s": {"rev-vdW-DF2": [6.0, 6.8, 7.4], "r²SCAN+rVV10": [6.8, 7.5, 8.0], "optB88-vdW": [6.1, 6.9, 7.5], "RPBE": [3.1, 4.4, 5.4], "range": [3.7, 3.1, 2.6], "range_without_RPBE": [0.8, 0.7, 0.6]}}}, "in_rev-vdW-DF2": {"apart": {"Ti(N(CH3)2)2Cl2*": "Ti to 4 Al and 1 Ti; N to 1 Al (×2); Cl to 1 Al (×2)", "Al(CH3)2*": "Al to 4 Al and 1 Ti", "Al(CH3)2Cl*": "Al to 4 Al and 1 Ti; Cl to 2 Al", "Ti(N(CH3)2)2Cl*": "Ti to 4 Al and 1 Ti; N to 1 Al (×2)"}, "along_the_path": {"before": {"eV_against_the_top_on_the_structures_mesh": -0.59, "parting_Ti1–Cl21_Å": 2.39, "forming_Cl21–Al22_Å": 3.35, "bonded": "Ti to 4 Al and 1 Ti; N to 1 Al (×2); Cl to 1 Al (×2); Al to 3 Al and 1 Ti"}, "top": {"eV_against_the_top_on_the_structures_mesh": 0.0, "parting_Ti1–Cl21_Å": 3.63, "forming_Cl21–Al22_Å": 2.46, "bonded": "Ti to 4 Al and 1 Ti; N to 1 Al (×2); Cl to 1 Al (×2); Al to 2 Al and 1 Ti"}, "after": {"eV_against_the_top_on_the_structures_mesh": -0.6, "parting_Ti1–Cl21_Å": 5.18, "forming_Cl21–Al22_Å": 2.39, "bonded": "Ti to 4 Al and 1 Ti; N to 1 Al (×2); Cl to 1 Al (×2); Al to 4 Al and 1 Ti; C to 1 Al"}}, "at_the_top": {"bonds_to_the_slab_Å": {"Ti1–Ti(s)": [2.73], "Ti1–Al(s)": [2.84, 2.86, 2.89, 3.12], "N6–Al(s)": [2.0], "N15–Al(s)": [2.0], "Cl20–Al(s)": [2.43], "Cl21–Al(s)": [2.65], "Al22–Al(s)": [2.94, 2.97], "Al22–Ti(s)": [3.0]}, "own_bonds_Å": {"Ti1–N6": 2.2, "C2–N6": 1.48, "N6–C7": 1.48, "Ti1–N15": 2.17, "C11–N15": 1.48, "N15–C16": 1.48, "Ti1–Cl20": 2.41, "Cl21–Al22": 2.46, "Al22–C23": 2.01, "Al22–C27": 2.0}, "bader_charge_e": -1.72, "bader_charges_e": {"Ti1": 1.22, "C2": 0.29, "N6": -1.36, "C7": 0.29, "C11": 0.3, "N15": -1.35, "C16": 0.28, "Cl20": -0.74, "Cl21": -0.85, "Al22": 1.68, "C23": -0.71, "C27": -0.69}, "work_function_eV": {"clean": 4.31, "with_it": 4.07}, "d_band_centre_of_the_bonded_atoms_when_clean_eV": 1.23, "moment_of_the_cell_μB": 0.4, "largest_move_of_a_slab_atom_Å": 0.22, "wavenumbers_cm-1": "65i 48 69 72 83 101 105 108 122 132 133 140 148 158 176 178 179 190 198 206 220 224 228 233 241 256 264 284 292 303 318 336 399 412 501 507 525 558 563 616 625 700 884 890 1013 1014 1067 1068 1084 1085 1120 1122 1159 1166 1195 1197 1382 1386 1387 1388 1395 1398 1413 1413 1417 1422 1435 1437 1437 1440 1451 1454 2866 2872 2888 2891 2899 2900 2926 2930 2936 2953 2954 2964 2985 2991 3009 3025 3034 3084", "structure_Å": "Ti1 0.00 0.00 1.49; C2 -2.20 -1.67 3.02; H3 -1.78 -1.46 4.02; H4 -3.28 -1.91 3.15; H5 -1.71 -2.56 2.62; N6 -2.04 -0.51 2.12; C7 -2.91 0.56 2.67; H8 -2.57 0.85 3.67; H9 -2.90 1.45 2.03; H10 -3.95 0.19 2.76; C11 2.56 1.41 2.88; H12 2.27 2.37 2.43; H13 3.66 1.37 2.94; H14 2.16 1.37 3.91; N15 2.07 0.26 2.07; C16 2.69 -0.95 2.64; H17 3.79 -0.82 2.72; H18 2.50 -1.83 2.00; H19 2.31 -1.16 3.65; Cl20 -0.36 2.22 2.35; Cl21 0.61 -3.45 2.44; Al22 -0.63 -5.45 1.72; C23 -2.32 -5.18 2.78; H24 -1.98 -4.87 3.79; H25 -3.05 -4.43 2.44; H26 -2.86 -6.13 2.93; C27 0.47 -6.78 2.73; H28 1.46 -7.01 2.29; H29 -0.05 -7.73 2.90; H30 0.65 -6.34 3.73; Ti(s) 0.02 -0.17 -1.24; Al(s) 2.45 0.60 0.14; Al(s) -2.40 -0.98 0.21; Al(s) 0.26 2.41 0.01; Al(s) -0.24 -2.75 0.03; Ti(s) -0.54 -5.23 -1.27; Al(s) -2.95 -6.06 -0.03; Al(s) -0.83 -7.78 -0.06"}}, "notes": ["Whatever has over nine atoms other than H is in a wider cell than the rest. Each energy is taken against its own cell's clean slab.", "Past the top further bonds part, to give Ti(N(CH3)2)2Cl* + Al(CH3)Cl* + CH3*, so the path doesn't end at the equation's products, and any backward rate follows only from detailed balance."], "doubts": ["Some of these results are doubtful; see the notes after them."], "notes_on_the_results": {"doubts": ["The top has a moment in r²SCAN+rVV10 that differs from rev-vdW-DF2's by over 2 μB, so that energy may include the slab's own magnetism."]}, "run_times": ["a search for a fragment's poses with the learned potential PET-MAD (133 atoms): 1,255 s on 16 vCPUs (AMD EPYC).", "a search for a step's saddles with the learned potential PET-MAD (142 atoms): 1,588 s on 16 vCPUs (Intel Xeon).", "rev-vdW-DF2 search for a saddle and its ends in our DFT code, with the learned potential PET-MAD choosing the steps, 2 runs (142 atoms): 1,195 to 4,187 s each on 16 vCPUs (AMD EPYC, Intel Xeon).", "rev-vdW-DF2 relaxation of a slab in our DFT code (112 atoms): 39 s on 16 vCPUs (AMD EPYC).", "rev-vdW-DF2 single point on a slab in our DFT code, with a search for lower electronic states, 3 runs (112 to 142 atoms): 31 to 257 s each on 16 vCPUs (AMD EPYC).", "r²SCAN+rVV10 single point on a slab in our DFT code, with a search for lower electronic states, 2 runs (112 to 142 atoms): 267 to 1,398 s each on 16 vCPUs (AMD EPYC, Intel Xeon).", "optB88-vdW single point on a slab in our DFT code, with a search for lower electronic states, 2 runs (112 to 142 atoms): 34 to 450 s each on 16 vCPUs (AMD EPYC, Intel Xeon).", "RPBE single point on a slab in our DFT code, with a search for lower electronic states, 2 runs (112 to 142 atoms): 22 to 137 s each on 16 vCPUs (AMD EPYC).", "searches for saddles and their ends with a learned potential, and not DFT (142 atoms): 34 s on one shared H100.", "rev-vdW-DF2 force constants of an adsorbate by finite differences in our DFT code, 5 runs (142 atoms): 1,077 to 2,584 s each on 16 vCPUs (AMD EPYC, Intel Xeon)."]}